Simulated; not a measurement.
{"formula": "Rb2AgVS4", "space_group": "Fddd", "property": "relaxed structure and ground state", "method": {"name": "HSEsol", "program": "dft", "in_general": "The crystal is relaxed with density functional theory in a plane-wave PAW code, using HSEsol, a hybrid of PBEsol with a quarter of exact exchange at short range, with spin. DFT starts from a learned potential's guess (PET-MAD or PET-OMat) where that lies near the starting structure, and from the starting structure too where the guess goes far. A few collinear magnetic orders are tried wherever a moment survives, and the relaxation keeps the starting symmetry unless such an order lowers it. All this is at 0 K, for perfectly ordered crystals, without zero-point energy, spin–orbit coupling, a Hubbard U or long-range dispersion forces. Here r²SCAN relaxes each crystal first and searches its magnetic orders. HSEsol then relaxes it again on a coarser k-mesh, and its energy is corrected to the usual mesh by the change that r²SCAN shows between the two. In HSE06, where we tested it, that leaves an error of about 2 meV per atom in an insulator, and up to 20 in a metal. Where both functionals give a crystal no moments and a gap of over 0.15 eV, and r²SCAN shows that the coarser mesh displaces its structure, that is corrected in the same way.", "caveats": ["HSEsol keeps HSE06's screening length, which HSE06's authors chose partly by its agreement with 13 solids' measured band gaps, and this crystal may have been among them."]}, "structure": {"origin_choice": 2, "cell": {"a": 5.752, "b": 13.367, "c": 23.03}, "sites": [["Rb", "16g", 0.125, 0.125, 0.445], ["Ag", "8a", 0.125, 0.125, 0.125], ["V", "8b", 0.125, 0.125, 0.625], ["S", "32h", 0.0775, 0.279, 0.9298]], "relaxed_in": "HSEsol", "starting_structure": "a measured one from the Crystallography Open Database", "before_relaxation": {"space_group": "Fddd", "origin_choice": 2, "cell": {"a": 5.82, "b": 13.359, "c": 23.184}, "sites": [["Rb", "16g", 0.125, 0.125, 0.4451], ["Ag", "8a", 0.125, 0.125, 0.125], ["V", "8b", 0.125, 0.125, 0.625], ["S", "32h", 0.0785, 0.2775, 0.9302]]}}, "values": {"volume_Å3_per_atom": 27.67, "density_g_per_cm3": 3.44, "formation_energy_eV_per_atom": -1.067, "band_gap_eV": 2.36, "least_direct_gap_eV": 2.51, "magnetic_order": "none"}, "measured": ["Measured at an unlisted temperature: a = 5.820 Å, b = 13.359 Å and c = 23.184 Å (Bensch and Dürichen, Chemische Berichte, 1996; COD 1509519). The relaxed volume is 1.8% smaller. In the measured cell, the relaxed fractional coordinates put every atom within 0.03 Å of its measured place."], "notes_on_the_results": {"notes": ["Relaxed Rb₂AgVS₄: space group Fddd, 16 atoms in the primitive cell, 27.67 Å³ per atom, 3.44 g/cm³", "Neighbours: Rb has 8 S at 3.34 to 3.78 Å. Ag has 4 S at 2.48 Å and 2 V at 2.88 Å [AgS₄ tetrahedron, angles 93 to 119°]. V has 4 S at 2.14 Å and 2 Ag at 2.88 Å [VS₄ tetrahedron, angles 106 to 114°]. S has 1 V at 2.14 Å, 1 Ag at 2.48 Å (V–S–Ag 76°) and 4 Rb at 3.34 to 3.78 Å. The shortest Rb–Ag distance is 3.98 Å and Rb–V 3.98 Å.", "Formation energy: −1.067 eV per atom, from bcc Rb (space group Im-3m), fcc Ag (space group Fm-3m), bcc V (space group Im-3m, ferromagnetic in the lowest state that our search found in HSEsol, unlike the real metal) and orthorhombic S₈ (space group Fddd).", "Magnetism: no moments.", "r²SCAN had relaxed the crystal to 28.57 Å³ per atom.", "Band gap (HSEsol): 2.36 eV, indirect, from a point near k = (0.5, 0, 0) to Γ. The least direct gap is 2.51 eV, at a point near k = (0.5, 0, 0). On this structure r²SCAN's gap is 1.63 eV, and its least direct gap is 1.76 eV. Here k is in the reciprocal axes of the conventional cell."]}, "run_times": {"this_calculation": ["r²SCAN single point, 4 runs (16 atoms): from 12 s (15 k-points) to 61 s (20 k-points, spin-polarised) on 4 vCPUs, summing to 2.6 min.", "r²SCAN relaxation (16 atoms, 20 k-points, 5 steps): 38 s on 4 vCPUs (Intel Xeon).", "HSEsol relaxation (16 atoms, 15 k-points, 4 steps): 2.9 min on 16 vCPUs (AMD EPYC).", "r²SCAN single point with band energies (16 atoms, 20 k-points, bands at 64 k-points): 13 s on 16 vCPUs (Intel Xeon).", "r²SCAN single point with band energies (16 atoms, 20 k-points, bands at 14 k-points): 12 s on 4 vCPUs (AMD EPYC).", "HSEsol single point with band energies (16 atoms, 30 k-points, bands at 2 k-points): 3.0 min on 16 vCPUs (Intel Xeon).", "Together these used 1.8 vCPU-hours."]}}